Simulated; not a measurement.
{"property": "core-level binding energies and their shifts (XPS)", "surface": "bare Pd(111)", "species": "HCl (hydrogen chloride), after a reaction on the surface. It is split into Cl (bonded to the surface's Pd) and H (bonded to the surface's Pd). Within the adsorbate 1 Cl–H bond opened.", "structure_from": "r²SCAN+rVV10 in our DFT code relaxed it, after a search with a learned potential. That search was for the whole adsorbate and met this product on the way, so other products may lie lower, and the barrier to it wasn't calculated. In that functional it lies at -1.76 eV from the clean slab and the free adsorbate.", "series": ["Core levels of the products of the adsorption of the hydrides of Si, P, S and Cl on bare Pd(111), changing the element", "Core levels of the products of the adsorption of the hydrogen halides on bare Pd(111), changing the halogen", "Core levels of the products of the adsorption of chlorinating gases on bare Pd(111), changing the gas", "Core levels of the products of the adsorption of HCl on the close-packed faces of bare metals, changing the metal"], "slab": "The slab was cut from the bulk crystal, with 4 atomic layers. The lowest 2 are held at the bulk's places. Here its cell has 64 Pd, Cl and H in all, on 1.05 nm², which makes 0.95 of the added species per nm².", "definition": "A binding energy is the energy that takes one electron out of that atom's core shell, with the other electrons relaxed and the nuclei held, as in the main line of an X-ray photoelectron spectrum (XPS). It counts from the Fermi level. For a shift from a gas, the clean face's work function is added. A shift is this line less the other, so that a positive one is a higher binding energy. Its initial-state part is the change in the depth of the shell's Kohn–Sham level without a hole, and its final-state part is the rest, which is negative where the hole is better screened. Satellites, multiplets and vibrations are left out.", "method": "Plane-wave PAW DFT in VASP 6.6.1, in r²SCAN, RPBE and PBEsol, all on that one structure, with a cutoff of 450 eV, real-space projectors, Gaussian smearing of 0.15 eV, a shifted 3×3 mesh, and the Coulomb kernel cut off across the vacuum. The PAW files are Pd, Cl_GW and H. Each energy is the difference of two self-consistent total energies, with and without the hole (ΔSCF). The hole is spherical and has no spin, and the rest of the core is frozen. The runs have no spin. The electron goes to the Fermi level. Our own classical correction, for a charge and its mirror image with the calculated dipole, takes out the repulsion of the hole's periodic images. Charges are Bader's, from critic2, and count the hole's own. They're only a rough guide to a shift, since a hole makes its atom's basin swell, and the border between two atoms of one element moves easily. So a species' gain of Bader electrons overstates what the hole draws from the slab, most of all where its atom is bonded to the surface. A bond here is a distance within about 0.4 Å of the sum of two covalent radii.", "scale": "The calculation gives only differences, so each functional is made to match one measured line of each element, which no shift depends on: Cl 2p3/2 at 207.39 eV in HCl gas (as given by Beach, 1985); Pd 3d5/2 at 335.08 eV from the Fermi level in palladium (as given by NIST Technical Note 1289).", "known_errors": "Our lab check was on faces of metals, clean and with atoms or small molecules. r²SCAN missed 19 measured shifts of the substrate's own top atoms by 0.07 eV on average, or 20% of their mean size (RPBE by 0.06 eV and PBEsol by 0.06 eV), and by 0.1 at most, and had the right sign in 15 of the 15 of 0.2 eV or more. It missed 34 binding energies by 0.20 eV on average, or 0.05% (RPBE by 0.26 eV and PBEsol by 0.27 eV), and by 0.7 at most. In a change of those from one species or surface to another it missed by 0.29 eV, or 23% of the changes' mean size. That met our own marks. On the molecules by which we chose the PAW files, r²SCAN's shifts differed on average from those of all-electron PySCF, whose whole core relaxes, by 0.09 eV for Cl (3%; 7 molecules; 0.03 eV in the final-state part alone) and 0.12 eV for Pd (in a shift of only 0.0; 2 molecules; 0.01 eV in the final-state part alone). In tests on Al, Cu or Ru, a line moved by 0.02 eV on average and 0.07 at most with the holes twice as far apart, at the same coverage (6 holes, in PBEsol); by 0.01 eV on average and 0.02 at most with a finer k-mesh (6 holes, in PBEsol); by 0.04 eV on average and 0.14 at most with a cutoff of 600 eV and exact projectors (6 holes, in r²SCAN). At the top of a tall species the holes' distance moved one by 0.11 eV. No thicker slab of a metal was tested. No shift of a surface species from a free molecule was checked against measurements, and such a one also has the error of the face's vacuum level. The lines are for this coverage, and include the field of the species in the other cells. In three PBEsol tests outside metals, a quarter of the coverage moved a line by 0.14 to 0.37 eV, or 14 to 27% of the species' change to the vacuum level. A line also depends on its structure: bonds 0.02 Å shorter moved one molecule's Hf 4f by 0.22 eV.", "substrate": {"about": "Its own lines are of a hole in a supercell of 64 atoms of the bulk crystal, at the slab's calculated lattice. The scales' crystals have lattices of their own, so even a pure metal's line can differ a little from the one that sets its scale.", "binding_energy_eV": {"Pd 3d5/2": {"r²SCAN": 335.09, "RPBE": 335.09, "PBEsol": 335.09}}, "clean_face's_work_function_eV": {"r²SCAN": 5.28, "RPBE": 5.08, "PBEsol": 5.4}, "work_function_with_the_species_in_r²SCAN_eV": 5.38}, "lines": [{"line": "Cl 2p3/2", "atom": "Cl1", "which_is": "Cl, bonded to 3 Pd of the surface", "atoms_like_it_with_itself": 1, "bond_lengths_ang": {"surface Pd": [2.39, 2.42, 2.51]}, "height_over_the_clean_face's_outermost_heavy_atom_ang": 1.8, "binding_energy_eV": {"r²SCAN": 197.94, "RPBE": 198.04, "PBEsol": 198.08}, "shifts": [{"from": "free HCl's Cl bonded to H", "eV": {"r²SCAN": -4.17, "RPBE": -4.28, "PBEsol": -3.91}, "initial-state_part_in_r²SCAN_eV": 0.57, "final-state_part_in_r²SCAN_eV": -4.74}], "in_r²SCAN": {"bader_charge_without_and_with_the_hole_e": [-0.39, 0.01], "species'_gain_of_bader_electrons_with_the_hole": 0.61, "correction_for_the_hole's_images_already_included_eV": -0.01}}, {"line": "Pd 3d5/2", "atom": "Pd2", "which_is": "surface Pd bonded to H and 9 Pd, and to Cl of the species", "atoms_like_it_with_itself": 1, "bond_lengths_ang": {"H": [1.83], "Pd": "2.73 to 2.89", "species Cl": [2.51]}, "height_over_the_clean_face's_outermost_heavy_atom_ang": 0.1, "binding_energy_eV": {"r²SCAN": 335.11, "RPBE": 335.09, "PBEsol": 335.08}, "shifts": [{"from": "the substrate's own line", "eV": {"r²SCAN": 0.03, "RPBE": 0.0, "PBEsol": -0.01}, "initial-state_part_in_r²SCAN_eV": -0.16, "final-state_part_in_r²SCAN_eV": 0.19}], "in_r²SCAN": {"bader_charge_without_and_with_the_hole_e": [0.12, 0.29], "correction_for_the_hole's_images_already_included_eV": 0.0}}, {"line": "Pd 3d5/2", "atom": "Pd3", "which_is": "surface Pd bonded to H and 9 Pd", "atoms_like_it_with_itself": 2, "bond_lengths_ang": {"H": [1.78], "Pd": "2.71 to 2.83"}, "height_over_the_clean_face's_outermost_heavy_atom_ang": 0.0, "binding_energy_eV": {"r²SCAN": 335.06, "RPBE": 335.02, "PBEsol": 335.0}, "shifts": [{"from": "the substrate's own line", "eV": {"r²SCAN": -0.03, "RPBE": -0.06, "PBEsol": -0.09}, "initial-state_part_in_r²SCAN_eV": -0.33, "final-state_part_in_r²SCAN_eV": 0.3}], "in_r²SCAN": {"bader_charge_without_and_with_the_hole_e": [0.01, 0.2], "range_of_the_like_atoms'_initial-state_shifts_from_this_one_eV": [0.0, 0.09], "correction_for_the_hole's_images_already_included_eV": 0.0}}, {"line": "Pd 3d5/2", "atom": "Pd4", "which_is": "surface Pd bonded to 9 Pd, and to Cl of the species", "atoms_like_it_with_itself": 2, "bond_lengths_ang": {"Pd": "2.69 to 2.90", "species Cl": [2.42]}, "height_over_the_clean_face's_outermost_heavy_atom_ang": 0.0, "binding_energy_eV": {"r²SCAN": 335.03, "RPBE": 335.01, "PBEsol": 335.01}, "shifts": [{"from": "the substrate's own line", "eV": {"r²SCAN": -0.05, "RPBE": -0.07, "PBEsol": -0.07}, "initial-state_part_in_r²SCAN_eV": -0.16, "final-state_part_in_r²SCAN_eV": 0.11}], "in_r²SCAN": {"bader_charge_without_and_with_the_hole_e": [0.09, 0.25], "range_of_the_like_atoms'_initial-state_shifts_from_this_one_eV": [0.0, 0.09], "correction_for_the_hole's_images_already_included_eV": 0.0}}], "agreement_of_the_functionals": {"shifts_whose_sign_they_agree_on": 1, "shifts_whose_sign_they_disagree_on": 0, "other_shifts_within_0.1_eV_of_zero_in_one_or_more": 3, "their_mean_span": "0.12 eV, or 11% of the shifts' mean size"}, "clean_face's_top_atoms'_binding_energies_in_r²SCAN_eV": ["Pd bonded to 9 Pd, 0.0 Å deep: 334.83", "Pd bonded to 12 Pd, 2.2 Å deep: 335.02"], "structure": {"about": "In Å, with z along the outward normal. The atoms with lines are numbered, and the rest of the species and the slab's nearest atoms follow.", "cell_ang": [[11.004, 0.0, 0.0], [-5.502, 9.529, 0.0], [0.0, 0.0, 19.0]], "atoms": ["Cl1 0.00 0.00 0.00", "Pd2 -0.02 -1.81 -1.74", "Pd3 -2.85 -1.76 -1.79", "Pd4 -1.49 0.68 -1.79", "H -1.49 -2.62 -1.02", "Pd 1.41 0.67 -1.81", "Pd -2.78 1.41 -4.04", "Pd -2.81 3.03 -1.81", "Pd -5.55 -1.76 -1.81", "Pd -4.20 0.63 -1.81", "Pd 1.36 -4.17 -1.81", "Pd -4.19 -4.15 -1.81", "Pd -0.05 -3.33 -4.03", "Pd -4.17 -0.96 -4.07", "Pd 2.73 -1.77 -1.82", "Pd -2.80 -3.35 -4.06", "Pd -0.04 3.04 -1.82", "Pd -1.42 -4.20 -1.79", "Pd -1.42 -0.97 -4.05", "Pd -0.05 1.42 -4.07", "Pd 1.32 -0.97 -4.06"]}, "run_times": ["the ground state of a slab in VASP, in PBEsol and then RPBE and then r²SCAN (66 atoms): 2,003 s on 16 vCPUs (Intel Xeon).", "a core hole of a slab in VASP, in PBEsol and then RPBE and then r²SCAN, 4 runs (66 atoms): 1,124 to 2,107 s each on 16 vCPUs (AMD EPYC, Intel Xeon)."]}